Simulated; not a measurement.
{"formula": "Rb3PaU3Te8", "space_group": "R-3m", "property": "refractive index and optical absorption", "method": {"name": "r²SCAN+rVV10 by independent particles, moved to HSE06's gap, without excitons, local fields, phonons or spin–orbit coupling", "program": "dft", "known_error": "We have no test on magnets, and in our tests on 54 other crystals with direct gaps over 1.2 eV, it missed the refractive index measured below the gap by 3% on average."}, "notes": ["Spin–orbit coupling, which is left out, splits a partly filled f shell, and may change the gap and this spectrum markedly.", "The onsets share the error of HSE06's gap. We have no test on such magnets, and in our tests on four magnetic dioxides of actinides HSE06 missed the measured gap by 0.3 eV on average.", "The remaining notes are on the crystal's structure and ground state.", "Few compounds of Pa have been made, so a missing competing phase is likelier than usual.", "A partly filled 5f shell has several states in r²SCAN, and a calculation can end in one that is up to 0.1 eV per atom above the lowest, with another gap and another ranking of the magnetic orders.", "The ground state's moments on protactinium and uranium are the spins alone, without the orbital moments that spin–orbit coupling brings. The real moments on protactinium and uranium, and their order, may be quite different, or they may vanish.", "r²SCAN+rVV10 can choose the wrong magnetic order, or give one to a crystal that really has none."], "caution": "Some of these results are doubtful; see the notes after them.", "structure": {"cell": {"a": 9.101, "c": 25.687}, "sites": [["Rb", "9d", 0.5, 0, 0.5], ["Pa", "3a", 0, 0, 0], ["U", "9e", 0.5, 0, 0], ["Te", "6c", 0, 0, 0.2641], ["Te", "18h", 0.1641, 0.8359, 0.0679]], "relaxed_in": "r²SCAN+rVV10", "starting_structure": "a calculated one from the Alexandria database"}, "values": {"refractive_index_at_long_wavelengths": 2.65, "electronic_permittivity": 7.03, "refractive_index_at_589_nm": 2.22, "refractive_index_at_589_nm_by_polarisation": {"across c": 2.14, "along c": 2.42}, "birefringence_at_long_wavelengths": 0.605, "birefringence_at_589_nm": 0.397, "abbe_number": null, "onset_of_direct_absorption_at_1_per_μm_eV": 1.12, "onset_above_band_gap_eV": 0.06, "onset_of_direct_absorption_at_10_per_μm_eV": 1.45, "direct_absorption_at_589_nm_per_μm": 9.3, "efficiency_of_an_ideal_solar_cell_0.5_μm_thick_by_direct_absorption_percent": 30.5}, "ground_state": {"method": "r²SCAN+rVV10", "program": "dft", "energy_above_hull_meV_per_atom": 14, "magnetic_order": "ferrimagnetic", "kind_of_order_is_decided_in_this_method": false}, "notes_on_the_results": {"notes": ["Every transition is moved up by 0.73 eV, which makes the least direct gap 1.07 eV, as in HSE06. That is also its band gap.", "The transition across r²SCAN+rVV10's least direct gap, at Γ, is weak: its Kane energy 2|p|²/m is 0.11 eV, as a mean over polarisations (0.17 across c and 0.00 along c). The first transition at that point whose mean Kane energy is 1 eV or more lies 2.06 eV higher.", "Some polarisation reaches 1 per μm at 1.08 eV, and at 1.50 eV all of them do, a spread of 0.43 eV. By axis, it is first reached at 1.10 eV across c and 1.49 eV along c.", "Up to 8 eV, the mean ε₂, smoothed by 0.1 eV, has peaks of 5.2 at 1.6 eV, 6.6 at 3.7 eV and 8.3 at 6.7 eV.", "Light of 589 nm lies above the direct gap, so the index there is the real part of a complex one, which we haven't tested and which can change fast with the wavelength. The mean index rises by 0.1168 from 656 to 486 nm, for an Abbe number of 10.4, which doesn't count, since the crystal absorbs at or near those wavelengths.", "Sunlight (AM1.5G) offers 45.0 mA/cm² above the band gap of 1.07 eV, of which a film 500 nm thick on a mirror, with no reflection at its front, absorbs 42.8. With only the radiative loss of a perfect absorber with that gap, a film's efficiency would be 30.5%. That is as uncertain as the absorption near the edge.", "The shift exceeds the gap that it corrects, so the strength of the absorption near the edge is uncertain. Where that absorption is strong, the index is uncertain too, even at long wavelengths. In a magnet one shift for all transitions is crude, and those within an ion's own shell, which colour many such crystals, are missing. Its magnetic order, with its orbitals, has less symmetry than the given structure, and so adds to any difference between polarisations. Domains, or warmth, would average that part out. With Pa and uranium, spin–orbit coupling could lower the edge by anything from almost nothing to about 1.2 eV, and no value from this spectrum is corrected for that. If p, d or f levels of Pa, uranium and Te form a band edge, spin–orbit coupling mixes them, which can brighten a weak or forbidden transition, though not one that parity forbids, and can shrink the spread between polarisations. r²SCAN+rVV10 misplaces the f levels of Pa and uranium, so the transitions from or to them are unreliable.", "The order of its spins splits polarisations that the given structure makes alike, so the spread of the onsets is unsure, and the birefringence may owe something to that order.", "The remaining notes are on the crystal's structure and ground state.", "The magnetic order is undecided, since the lowest states are too close to rank with confidence.", "Spin–orbit coupling, which is left out, splits the 5f bands of protactinium and uranium, and may change the band gap markedly.", "In r²SCAN+rVV10, a gap as narrow as this crystal's is often half the real one, or less."]}, "run_times": {"this_property": ["HSE06 single point with band energies, with its SCF unconverged, 3 runs (15 atoms, 12 k-points, bands at 6 k-points, spin-polarised): 1.8 to 3.3 min each on 32 vCPUs (Intel Xeon), summing to 7.4 min.", "PBEsol+U single point, 2 runs (15 atoms, 8 k-points, spin-polarised): 74 s to 11 min each on 4 vCPUs (Intel Xeon).", "PBEsol+U search for the lowest filling of the orbitals (15 atoms, 8 k-points, spin-polarised, light settings): 16 min on 4 vCPUs (Intel Xeon).", "HSE06 single point with band energies (15 atoms, 12 k-points, bands at 6 k-points, spin-polarised): 44 min on 32 vCPUs (Intel Xeon).", "r²SCAN+rVV10 single point with independent-particle optics, with its SCF unconverged, 4 runs (15 atoms, 196 k-points, spin-polarised): from 17 min (1 k-point for the optics, 70 empty bands) to 44 min (150 empty bands) on 16 vCPUs (Intel Xeon), summing to 2.0 h.", "r²SCAN+rVV10 single point with independent-particle optics, 2 runs (15 atoms, 196 k-points, spin-polarised): 56 min (1 k-point for the optics, 70 empty bands) and 2.4 h (150 empty bands, k·p interpolation between the k-points) on 32 vCPUs (Intel Xeon).", "Together these used 168 vCPU-hours."]}}